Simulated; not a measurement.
{"material": "amorphous SiO₂/largely crystalline HfO₂ with an oxide layer of 50% In and 50% Li", "family": "dipole layers between amorphous silica and largely crystalline hafnia", "design": {"dopant": "Li", "codopant": "In", "share": 50}, "added_cations_1e14_per_cm2": {"In": 3.63, "Li": 3.63}, "method": "Learned potentials made this structure. NEP89 quenched the two films, and PET-MAD relaxed them, and then, with every mass set to 25 u, melted the middle of the stack at 5000 K, held it at 3200 K for 4.5 ps, cooled it to 1400 K in 9 ps and then to 100 K, and relaxed it. r²SCAN at 500 eV (PAW, Γ point, dipole correction) then relaxed it for up to 12 steps, towards 0.12 eV/Å. Atoms tagged 0 stayed where the potentials put them, and those tagged 2 moved as one body. The undoped stacks' and crystalline oxides' values were calculated beforehand in the DFT code, with the same PAW files. A threshold shift is the vacuum step of a blank, which is the same stack with a layer of HfO₂, less this stack's.", "check_against_measurements": "This method missed its check: for six elements, differences between mean shifts were 0.32 V off, where 0.25 was allowed and predicting no change gives 0.44. That supports a large change's direction, and not its size. The other quantities are unchecked. No measured shift was compared for In. No measured shift was compared for Li.", "limits": "There is no silicon channel, gate metal or fixed charge, and the layer was put at the interface by hand. The potentials have no explicit long-range electrostatics. PET-MAD's energies favour large dipoles more than r²SCAN's do, so it probably exaggerates differences between layers. The slab's free faces can set its gap. The melt's height is fixed by an assumed volume for each oxide, which the added thickness mostly repeats.", "note": "This is one small glass. Its step scatters from glass to glass by 0.6 to 1.2 V, depending on the layer, so only the mean of many is a prediction. A state's shares are as the DFT code divides it among the atoms, and another division would give other shares.", "zero_of_the_shifts": "The blank only adds HfO₂ to HfO₂, which should shift nothing, yet its vacuum step lies 0.26 ± 0.05 V from that of the stack with no layer, for an unknown cause. So the zero of these shifts is unsure by about that much, and those from the blank were mostly more negative than the measured ones.", "threshold_shift_of_all_cells_V": {"mean": -0.662, "standard_error": 0.074, "cells": 127, "mean_from_the_stack_with_no_layer": -0.394}, "r2SCAN": {"vacuum_step_hafnia_less_silica_eV": 0.043, "slab_gap_eV": 2.828, "highest_filled_state_shares": {"O": 0.94, "Si": 0.01, "Hf": 0.02, "In": 0.0, "Li": 0.02}, "lowest_empty_state_shares": {"O": 0.57, "Si": 0.08, "Hf": 0.01, "In": 0.33, "Li": 0.01}, "threshold_shift_V": -1.897, "largest_force_left_eV_per_angstrom": 0.088, "dopants": {"In": {"effective_coordination_number": 4.57, "oxygen_bond_angstrom": 2.098, "share_of_its_oxygens_on_Si": 0.65, "share_of_its_oxygens_on_Hf": 0.41}, "Li": {"effective_coordination_number": 2.37, "oxygen_bond_angstrom": 1.883, "share_of_its_oxygens_on_Si": 0.67, "share_of_its_oxygens_on_Hf": 0.44}}, "Si_O_Si_bridges": 39, "oxygens_on_one_Si": 18, "O_O_bonds": 0}, "structure_from_the_learned_potentials": {"cell_angstrom": [10.5, 10.5, 28.0], "elements": "O O O O O O O O O O Si O O Si O Si O Si Si Si O O Si O Si Si O O O O O O O O O Si Si Si Si O O O O Si Si Si Si O O O O O O Si O Si Si Si O Si Si O O O Si O O O O O O O Hf O O Hf O O O Hf Hf O Hf O Hf Hf Hf Hf O Hf O O Hf O O O Hf Hf Hf O O O O O O O O O O O O Hf Hf O Hf Hf O O O Hf O O Hf O O O O O Hf O O O O O O Hf O O Hf O O O O Hf O In In O O O Li O O O Li In O Li In Li", "tags": "0000001010011001100101110011100000010111111100110101001010111010101111111112112222111122112121221122222111122212112212111111212121221221221122221111111111111111", "positions_angstrom": [[5.554, 1.892, 6.081], [6.562, 4.452, 5.573], [10.26, 9.547, 7.519], [0.335, 1.472, 8.637], [4.855, 10.169, 7.446], [3.696, 0.195, 5.105], [10.387, 3.686, 12.942], [0.95, 10.071, 5.192], [0.033, 7.591, 13.482], [6.982, 8.707, 7.547], [5.445, 3.518, 6.376], [9.805, 5.394, 14.69], [7.027, 1.195, 10.856], [2.313, 3.588, 6.009], [0.058, 5.784, 7.784], [3.547, 7.329, 9.49], [1.355, 2.007, 11.608], [0.138, 5.9, 6.17], [1.889, 1.726, 8.241], [5.049, 7.99, 12.283], [4.656, 7.613, 8.351], [2.764, 5.883, 9.543], [10.217, 3.853, 14.547], [7.855, 3.291, 9.144], [2.177, 0.62, 5.565], [10.296, 10.442, 8.847], [6.902, 4.057, 12.617], [4.728, 0.955, 11.815], [3.203, 7.168, 17.393], [8.821, 9.131, 5.488], [3.919, 3.954, 5.918], [5.776, 3.847, 7.965], [0.394, 7.495, 5.82], [2.238, 0.575, 7.174], [6.264, 9.827, 5.305], [5.885, 0.055, 11.125], [7.304, 8.705, 5.933], [2.796, 4.172, 15.376], [1.46, 5.687, 10.574], [5.766, 9.212, 15.851], [8.739, 0.533, 9.106], [6.872, 5.48, 10.239], [2.386, 8.444, 9.273], [0.177, 3.081, 11.512], [7.601, 5.665, 6.016], [6.919, 4.729, 8.769], [6.262, 0.262, 15.762], [4.319, 7.556, 10.882], [7.612, 5.646, 7.638], [3.889, 7.9, 13.395], [9.173, 5.46, 5.569], [1.553, 9.656, 18.705], [2.057, 3.175, 7.557], [10.387, 9.056, 5.976], [0.199, 9.644, 10.147], [5.102, 0.3, 5.962], [7.077, 5.5, 11.978], [5.566, 8.991, 8.311], [9.373, 2.333, 10.961], [1.284, 8.486, 10.47], [8.213, 1.862, 9.94], [7.103, 7.134, 5.478], [5.824, 6.498, 12.516], [1.957, 2.213, 5.143], [9.241, 6.737, 13.939], [1.336, 4.87, 5.659], [5.711, 9.708, 9.741], [8.412, 6.259, 12.51], [0.606, 4.283, 10.36], [0.498, 7.026, 10.336], [3.006, 1.606, 9.348], [6.25, 1.013, 14.351], [4.677, 2.884, 17.296], [4.152, 3.238, 15.17], [10.223, 6.617, 17.229], [1.339, 7.086, 21.362], [6.489, 6.489, 17.155], [8.331, 6.661, 19.202], [8.339, 5.721, 22.838], [10.089, 4.421, 22.467], [4.841, 1.837, 21.366], [4.841, 5.718, 22.835], [9.996, 5.365, 18.78], [8.334, 1.288, 19.075], [1.266, 2.917, 17.664], [1.162, 8.014, 17.529], [6.587, 9.67, 22.464], [6.592, 4.425, 22.465], [4.583, 9.574, 18.644], [6.5, 0.288, 18.616], [6.588, 8.197, 21.073], [10.366, 1.397, 17.159], [1.338, 1.835, 21.367], [1.368, 6.849, 19.276], [1.338, 8.526, 22.888], [8.337, 0.468, 22.842], [5.149, 8.018, 17.456], [10.194, 0.216, 18.748], [10.087, 9.672, 22.466], [3.09, 2.947, 21.081], [10.089, 2.947, 21.079], [8.336, 8.527, 22.885], [4.842, 3.278, 22.892], [1.97, 5.732, 12.053], [6.968, 8.935, 18.225], [4.906, 6.817, 19.267], [1.394, 4.35, 19.056], [4.836, 0.468, 22.837], [10.089, 8.197, 21.075], [3.089, 8.198, 21.075], [1.944, 8.945, 11.804], [8.338, 7.085, 21.36], [3.112, 5.656, 18.773], [1.681, 8.803, 15.837], [4.838, 7.086, 21.361], [3.09, 4.421, 22.468], [1.282, 1.624, 19.295], [1.34, 5.717, 22.836], [2.904, 5.604, 14.737], [6.642, 5.284, 18.761], [8.309, 7.542, 14.96], [9.087, 2.888, 15.166], [1.691, 8.588, 13.852], [2.879, 1.693, 17.278], [8.34, 3.278, 22.892], [8.285, 4.11, 18.822], [10.086, 5.669, 20.88], [4.762, 4.334, 18.746], [8.339, 1.835, 21.367], [7.621, 0.635, 16.671], [1.338, 3.275, 22.895], [3.081, 0.42, 20.881], [1.282, 3.483, 15.208], [3.089, 5.67, 20.881], [10.085, 0.419, 20.882], [3.134, 0.399, 18.8], [4.838, 8.526, 22.888], [6.586, 0.42, 20.881], [8.495, 2.648, 17.096], [4.856, 1.665, 19.226], [1.336, 0.467, 22.84], [6.591, 5.67, 20.878], [6.592, 2.948, 21.078], [3.087, 9.673, 22.466], [10.098, 3.944, 17.274], [8.334, 7.728, 17.018], [5.603, 2.672, 13.453], [5.294, 0.963, 16.91], [9.82, 9.127, 17.661], [4.162, 3.718, 12.339], [0.585, 0.128, 15.584], [2.885, 4.28, 17.029], [1.073, 10.372, 13.855], [6.035, 9.259, 12.158], [0.134, 4.077, 8.467], [3.317, 2.29, 11.177], [6.593, 3.412, 17.046], [0.987, 0.245, 12.132], [3.771, 5.683, 12.935], [9.674, 6.833, 8.911]]}, "structure_after_r2SCAN": {"cell_angstrom": [10.5, 10.5, 28.0], "elements": "O O O O O O O O O O Si O O Si O Si O Si Si Si O O Si O Si Si O O O O O O O O O Si Si Si Si O O O O Si Si Si Si O O O O O O Si O Si Si Si O Si Si O O O Si O O O O O O O Hf O O Hf O O O Hf Hf O Hf O Hf Hf Hf Hf O Hf O O Hf O O O Hf Hf Hf O O O O O O O O O O O O Hf Hf O Hf Hf O O O Hf O O Hf O O O O O Hf O O O O O O Hf O O Hf O O O O Hf O In In O O O Li O O O Li In O Li In Li", "tags": "0000001010011001100101110011100000010111111100110101001010111010101111111112112222111122112121221122222111122212112212111111212121221221221122221111111111111111", "positions_angstrom": [[5.554, 1.892, 6.081], [6.562, 4.452, 5.573], [10.26, 9.547, 7.519], [0.335, 1.472, 8.637], [4.855, 10.169, 7.446], [3.696, 0.195, 5.105], [10.554, 3.581, 12.94], [0.95, 10.071, 5.192], [0.125, 7.417, 13.452], [6.982, 8.707, 7.547], [5.445, 3.518, 6.376], [9.926, 5.217, 14.701], [7.057, 1.148, 10.902], [2.313, 3.588, 6.009], [0.058, 5.784, 7.784], [3.571, 7.309, 9.504], [1.33, 1.827, 11.524], [0.138, 5.9, 6.17], [1.889, 1.726, 8.241], [5.108, 7.908, 12.283], [4.656, 7.613, 8.351], [2.812, 5.849, 9.562], [10.377, 3.686, 14.554], [7.812, 3.26, 9.152], [2.177, 0.62, 5.565], [10.296, 10.442, 8.847], [6.874, 3.948, 12.568], [4.753, 0.832, 11.85], [3.382, 6.908, 17.388], [8.821, 9.131, 5.488], [3.919, 3.954, 5.918], [5.776, 3.847, 7.965], [0.394, 7.495, 5.82], [2.238, 0.575, 7.174], [6.264, 9.827, 5.305], [5.939, -0.023, 11.151], [7.304, 8.705, 5.933], [2.968, 3.956, 15.376], [1.548, 5.644, 10.636], [5.928, 8.975, 15.821], [8.746, 0.536, 9.12], [6.923, 5.464, 10.241], [2.392, 8.402, 9.276], [0.233, 2.994, 11.49], [7.601, 5.665, 6.016], [6.919, 4.729, 8.769], [6.426, 0.029, 15.728], [4.375, 7.532, 10.871], [7.612, 5.646, 7.638], [3.943, 7.81, 13.384], [9.173, 5.46, 5.569], [1.736, 9.394, 18.67], [2.057, 3.175, 7.557], [10.387, 9.056, 5.976], [0.174, 9.571, 10.111], [5.102, 0.3, 5.962], [7.13, 5.4, 11.984], [5.566, 8.991, 8.311], [9.363, 2.369, 10.958], [1.285, 8.447, 10.467], [8.204, 1.858, 9.956], [7.103, 7.134, 5.478], [5.89, 6.421, 12.503], [1.957, 2.213, 5.143], [9.352, 6.555, 13.945], [1.336, 4.87, 5.659], [5.742, 9.692, 9.74], [8.494, 6.089, 12.526], [0.724, 4.222, 10.39], [0.546, 6.955, 10.38], [3.028, 1.631, 9.326], [6.365, 0.811, 14.326], [4.863, 2.622, 17.286], [4.3, 2.994, 15.16], [10.404, 6.363, 17.222], [1.527, 6.792, 21.351], [6.667, 6.229, 17.137], [8.512, 6.389, 19.183], [8.527, 5.426, 22.827], [10.277, 4.127, 22.456], [5.029, 1.543, 21.354], [5.029, 5.424, 22.823], [10.187, 5.097, 18.765], [8.516, 1.008, 19.053], [1.449, 2.65, 17.664], [1.353, 7.749, 17.52], [6.775, 9.376, 22.453], [6.78, 4.13, 22.454], [4.747, 9.308, 18.597], [6.681, 0.026, 18.601], [6.776, 7.903, 21.061], [10.541, 1.137, 17.149], [1.526, 1.541, 21.355], [1.55, 6.571, 19.256], [1.526, 8.232, 22.876], [8.525, 0.174, 22.83], [5.324, 7.762, 17.423], [10.376, -0.046, 18.742], [10.275, 9.378, 22.454], [3.278, 2.653, 21.07], [10.277, 2.653, 21.068], [8.524, 8.233, 22.873], [5.03, 2.983, 22.88], [2.084, 5.718, 12.101], [7.131, 8.674, 18.221], [5.099, 6.542, 19.244], [1.583, 4.075, 19.053], [5.024, 0.174, 22.826], [10.277, 7.903, 21.064], [3.277, 7.904, 21.064], [1.952, 8.938, 11.787], [8.526, 6.791, 21.349], [3.3, 5.39, 18.766], [1.827, 8.522, 15.806], [5.026, 6.792, 21.349], [3.278, 4.127, 22.456], [1.462, 1.352, 19.281], [1.528, 5.422, 22.824], [3.13, 5.408, 14.79], [6.816, 5.028, 18.751], [8.434, 7.353, 14.978], [9.272, 2.675, 15.137], [1.769, 8.449, 13.834], [3.062, 1.436, 17.272], [8.528, 2.984, 22.88], [8.458, 3.84, 18.783], [10.274, 5.374, 20.868], [4.949, 4.061, 18.734], [8.527, 1.541, 21.356], [7.798, 0.395, 16.622], [1.526, 2.981, 22.884], [3.27, 0.125, 20.869], [1.446, 3.316, 15.164], [3.277, 5.376, 20.87], [10.273, 0.125, 20.871], [3.318, 0.132, 18.794], [5.027, 8.232, 22.877], [6.774, 0.126, 20.87], [8.669, 2.402, 17.07], [5.042, 1.393, 19.206], [1.524, 0.173, 22.828], [6.779, 5.375, 20.866], [6.78, 2.654, 21.067], [3.276, 9.379, 22.454], [10.29, 3.69, 17.253], [8.509, 7.476, 17.042], [5.663, 2.483, 13.452], [5.476, 0.709, 16.899], [9.998, 8.877, 17.65], [4.164, 3.551, 12.381], [0.596, -0.118, 15.652], [3.058, 4.027, 17.024], [1.127, 10.219, 13.93], [6.12, 9.16, 12.143], [0.398, 4.116, 8.454], [3.315, 2.143, 11.216], [6.766, 3.144, 16.989], [0.933, 0.138, 12.231], [3.895, 5.543, 12.957], [9.68, 6.706, 9.031]]}, "run_times": ["melt and quench of 2 cells with the learned potential PET-MAD, 64 runs (160 atoms): 4,083 to 8,524 s each on 4 vCPUs (AMD EPYC).", "r²SCAN relaxation, 127 runs (160 atoms): 105 to 904 s each on 16 vCPUs (AMD EPYC, Intel Xeon).", "HSE06 single point, 4 runs (160 atoms): 442 to 1,433 s each on 16 vCPUs (AMD EPYC, Intel Xeon)."]}